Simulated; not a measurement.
{"film": "amorphous In–Ga–Zn oxide (In:Ga:Zn = 2:1:2)", "defect": "an oxygen vacancy", "method": "Plane-wave PAW DFT in VASP 6.6.1, with the potentials In_d, Ga_d_GW, Zn, O and H, at 450 eV, in a periodic amorphous cell of about 72 metal atoms, made self-consistent at the one k-point (¼, ¼, ¼). Each run begins with a rough one in PBEsol, which in a charged cell gives a BRMIX warning, as it starts from neutral atoms. Every run is a single point at a structure that r²SCAN relaxed in our DFT code, in a cell that a learned potential had quenched. A defect's structure is a minimum from a search about one site. It needn't be the lowest there, nor its charge the stable one. The cell has one defect for about 100 O, and a uniform background cancels any charge. Its O are matched to the perfect film's by the least movement, which also names any vacant site, and a distance from the defect is from the nearest of that site and its H. r²SCAN and LAK are meta-GGAs, and HSE06 is a screened hybrid. A shift is a core electron's binding energy, as XPS sees it, less its element's mean in the perfect cell. An initial-state shift has no hole, and is that of the depth of r²SCAN's 1s level, for the metals too. A shift with the hole comes from the cost in total energy of taking an electron from one atom's O 1s, In 3d, Ga 2p or Zn 2p shell and out of the cell, while the valence electrons relax, without spin, and the atoms and the other core electrons are held. That cost less the 1s level's depth is set against its mean over eight O, or two atoms of that metal, drawn at random from the perfect cell, and the difference is added to the initial-state shift. A defect's cell is aligned with the perfect one on the levels of the half of the atoms that lie furthest from the defect. The atoms described are any hydroxyl's O, the nearest metal to any H on metal and, where electrons are trapped, the nearby metal or pair of metals whose spheres gain most s electrons in r²SCAN. Beside an H, those must also match the metals that hold the electrons in our DFT code. If that leaves no O or no metal, the most changed one is added, which is that within 4 Å whose 1s level the defect moves most, up or down. In, Ga and Zn count as bonded to O within 2.65, 2.35 and 2.5 Å, and to H within 2.45, 2.2 and 2.25, and H to O within 1.3.", "film's_making": "The film is modelled by 7 cubic, periodic and stoichiometric cells of 161 atoms, with no surface and no hydrogen of their own. A learned potential cooled each from a melt, at 10 K/ps from 1,900 to 700 K, at no pressure. 1 more of this film's cells was dropped for beginning to crystallise. r²SCAN relaxed the cells to zero pressure, though a cube keeps a shear stress of about 1 GPa, and aged them: it put a vacancy (neutral, and +2) or a proton at each O, or a hydride beside each metal atom, relaxed, undid that and relaxed again, and kept any form that was over 0.04 eV lower with no O–O or metal–metal bond. A wider search can still find lower ones. A sputtered or ALD film isn't made so, and its structure may differ.", "known_errors": "An initial-state shift can have the wrong sign beside a defect: in our first 450 or so defects, r²SCAN's hole added 0.4 to 1.0 eV at a hydroxyl, and took 0.3 to 1.0 eV from a metal with trapped electrons, 0.2 ± 0.1 from a hydride's metal and 0.1 ± 0.2 from an O beside a vacancy. Beside a charged defect that was alone, with no free carriers, the shifts would be roughly 0.2 eV higher for each positive charge and lower for each negative one, which can be 100% of them, and that isn't added. The few drawn atoms leave the zero of the shifts with a hole unsure by about 0.04 eV, or 8% of a shift of 0.5 eV. In five defects' cells, a cutoff of 600 eV or four k-points moved r²SCAN's shifts by at most 0.01 eV, or 2% of their mean size. Between gases, such shifts were within about 5% of those of PySCF with all electrons, though each metal had only two or three gases. No larger cell was tried, and no second code has repeated a film.", "lab_check": "Against hydroxyls' measured O 1s shifts in eight crystalline hydroxides and oxyhydroxides, r²SCAN's were 14% (0.16 eV) off on average, mostly too small, which passes our bar of 25%. LAK's and HSE06's were 12% off. In amorphous InGaZnO₄, ZnGa₂O₄ and ZnAl₂O₄, seven separations of O 1s from a metal's line, less the same in that metal's own oxide, were 92% (0.23 eV) off in r²SCAN, which misses that bar, though the sources themselves scatter by 0.1 to 0.3 eV. The shifts of metal–metal bonds in GaSe and InSe had the right sign and were 33% too small, but are too few for a test. No shift at a vacancy or a hydride was checked.", "series": "XPS shifts: oxygen vacancies in amorphous In–Ga–Zn oxide (In:Ga:Zn = 2:1:2)", "cell": {"name": "cell 2, site 87", "atoms_with_no_defect": "In28 Ga14 Zn28 O91", "side_Å": 12.71, "film's_density_g/cm³": 6.03}, "charge": "+2", "metals_about_the_vacant_site_in_the_perfect_film": "In2GaZn", "atoms_within_4_Å_of_the_defect_or_described_below,_by_their_numbers_in_this_cell,_xyz_in_Å": "the vacant site: 0.00 0.00 0.00; O 102: -1.81 0.45 -0.27; Ga 35: -0.78 1.93 -0.04; Zn 60: 1.33 0.51 1.98; In 11: -1.44 -0.77 -1.82; O 87: -0.42 -2.29 -0.81; O 71: 0.20 2.04 1.53; In 15: 1.83 -1.50 -1.01; O 107: 0.44 -0.34 -2.63; O 84: 2.55 -0.52 0.80; O 85: 0.19 -0.87 2.65; O 104: 0.59 2.57 -1.03; Ga 33: -1.57 -0.61 2.75; O 91: 2.88 0.25 -1.76; In 22: 1.43 1.58 -2.63; O 157: -2.42 -1.94 1.75; Zn 44: -3.39 1.13 0.79; O 139: -2.26 2.92 0.61; O 118: -2.67 0.91 2.62; In 8: -1.96 -3.31 0.31", "about_this_form": ["A wider search in r²SCAN has since found a lower form at this site and charge."], "atoms": [{"line": "O 1s of atom 102", "is": "the most changed O within 4 Å", "neighbours_(and_how_many_O_each_metal_has)": "Ga at 1.81 Å (4 O), In at 2.01 Å (4 O), Zn at 2.02 Å (4 O)", "from_the_defect_Å": 1.88, "in_the_perfect_film": "Ga at 1.92 Å (5 O), Zn at 2.00 Å (4 O), In at 2.04 Å (5 O)", "moved_from_there_Å": 0.98, "initial-state_shift_in_r²SCAN_eV": 0.71, "of_which_the_change_from_the_perfect_film_eV": 0.68, "shift_with_the_hole_eV": {"r²SCAN": 0.86, "LAK": 0.9, "HSE06": 0.92}}, {"line": "In 3d of atom 15", "is": "the most changed metal within 4 Å", "neighbours": "O at 2.11, 2.18, 2.18, 2.39, 2.40 and 2.44 Å; nearest metal Zn at 3.06 Å", "from_the_defect_Å": 2.57, "in_the_perfect_film": "O at 2.10, 2.13, 2.17, 2.20, 2.41 and 2.60 Å; nearest metal In at 3.16 Å", "moved_from_there_Å": 0.52, "initial-state_shift_in_r²SCAN_eV": 0.96, "of_which_the_change_from_the_perfect_film_eV": 0.49, "shift_with_the_hole_eV": {"r²SCAN": 0.79, "LAK": 0.84, "HSE06": 0.84}}], "other_atoms_within_4_Å": {"columns": "the atom (and its neighbours), its distance from the defect in Å, its initial-state shift in r²SCAN, and the change in that from the perfect film, in eV", "rows": ["Ga 35 (4 O, was 5 O) 2.08 0.39 0.46", "Zn 60 (4 O, was 5 O) 2.44 -0.01 0.29", "In 11 (4 O, was 5 O) 2.44 0.58 0.49", "O 87 (In3Zn) 2.46 0.43 0.32", "O 71 (InGaZn2) 2.56 0.30 0.28", "O 107 (In3Ga) 2.69 0.69 0.59", "O 84 (In2Zn2) 2.72 0.35 0.30", "O 85 (GaZn2) 2.80 -0.24 0.14", "O 104 (InGaZn2) 2.83 0.44 0.20", "Ga 33 (4 O) 3.23 0.12 -0.01", "O 91 (In3Zn) 3.39 0.35 -0.01", "In 22 (5 O) 3.39 -0.12 0.02", "O 157 (In2Ga) 3.56 0.47 -0.03", "Zn 44 (4 O) 3.66 0.50 0.09", "O 139 (InGa2Zn) 3.74 0.57 0.38", "O 118 (In2GaZn) 3.85 0.51 0.01", "In 8 (5 O) 3.86 0.60 0.12"]}, "initial-state_shifts_in_r²SCAN_of_the_cell's_90_O": {"mean_change_from_the_perfect_film_of_the_11_within_4_Å_eV": 0.26, "greatest_eV": {"here": 1.12, "at_the_same_sites_in_the_perfect_film": 0.9}, "number_over_+0.8_eV": {"here": 1, "at_the_same_sites_in_the_perfect_film": 1}}, "rough_addition_to_the_shifts_beside_the_defect_if_it_were_alone,_with_no_background_or_free_carriers,_as_a_point_charge_in_the_film's_calculated_static_permittivity_eV": 0.4, "mean_seconds_for_one_hole_on_16_vCPUs,_with_the_last_two_starting_from_r²SCAN's_orbitals": {"the start in PBEsol": 251, "r²SCAN": 376, "LAK": 415, "HSE06": 2631}, "run_times": ["r²SCAN ground state, with core levels and field gradients, in VASP, 2 runs (160 to 161 atoms): 544 to 639 s each on 16 vCPUs (AMD EPYC).", "single points with a core hole in r²SCAN, then LAK, then HSE06, in VASP, 2 runs (160 atoms): 3,278 to 4,072 s each on 16 vCPUs (Intel Xeon).", "LAK ground state, with core levels and field gradients, in VASP (160 atoms): 682 s on 16 vCPUs (Intel Xeon).", "HSE06 ground state, with core levels and field gradients, in VASP (160 atoms): 3,024 s on 16 vCPUs (AMD EPYC)."]}